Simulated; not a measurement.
{"step": "Mo((CH3)3CN)2(N(CH3)2)2* → Mo((CH3)3CN)2(N(CH3)2)* + N(CH3)2*", "covered_by": "Zn*, 25 in the cell, or 14.3 a nm²", "face": "Mo(110)", "about": "Part of a network of reactions for the thermal atomic layer deposition of Mo on itself. The slab was cut from the crystal at rev-vdW-DF2's lattice (a = 3.149 Å), and is 6.7 Å thick, with its lowest 50% of atoms held. In rev-vdW-DF2's tests of this slab with Cl, CO and an adatom, a finer k-mesh than the energies' moved an energy of adsorption by up to 0.03 eV (1.5%), a wider cell (where the site was the same) by 0.02 eV (0.8%), and more held layers by 0.02 eV (0.9%), where the percentages are of those energies' mean size. ", "method": "Plane-wave PAW DFT in our DFT code. rev-vdW-DF2 made the structures and vibrations, from starts that learned potentials proposed, and r²SCAN+rVV10, optB88-vdW and RPBE are single points on those structures. optB88-vdW is close kin to rev-vdW-DF2, so their agreement shows little. RPBE has no dispersion, so it binds large fragments too weakly, to the slab and to each other. A star marks what is adsorbed. Energies are electronic, with no zero-point energy unless they say so. PET-MAD ran with D3 dispersion. The slab is Mo100, with its lowest 50 atoms held, in a cell of 1.75 nm² by 30 Å, with a dipole correction. Its k-mesh is 2×2 shifted for structures and 3×3 for energies, which are extrapolated from a Gaussian smearing of 0.2 eV. Each energy had a search for lower electronic states. rev-vdW-DF2's also tested for a magnet, and the other methods have spin only where it found one. In a bond or a structure the slab's atoms are marked (s) and the layer's (l), and z is from the slab's highest atom under the layer alone. Atoms count as bonded within 1.22 times the sum of their covalent radii plus 0.1 Å, and hollows of different stacking aren't told apart. Wavenumbers are with the slab held still, so by the reduced mass the stretch of a bond to one of its atoms is too low, by up to about half where that atom is much the lighter. The layer is held still too, so the stretch of a heavy atom's bond to one of its light atoms can be several times too low. The layer serves as the surface. Its atoms stay near their places in the lowest arrangement found in which all touch the slab, and none of the slab's moves by over about 1.8 Å. Each energy is taken against that layer alone. Whatever the equation names is added to the whole layer. Whether such a layer would form, or last at a process's temperature, isn't tested here. Each reactant and product is at its lowest found, in a cell of its own with the whole layer. But Mo((CH3)3CN)2(N(CH3)2)2* was sought by landing the free molecule, so a lower form may lie behind a barrier. A path may pass through such a form, and the values still count from the given one.", "the_layer_alone_in_rev-vdW-DF2": {"copies_by_their_bonds": {"Zn to 4 Mo": 25}, "contacts_of_bonding_length_between_copies": {"Zn–Zn": 50}}, "search": "The learned potential PET-MAD began 18 scans and 40 guesses with the bonds half made, and refined the lowest. DFT tried 2 of its lowest paths, and a lower one may exist. Moves between sites are taken to be faster than the step.", "known_errors": ["Against 15 barriers of small molecules on Ru, Rh, Ir and NiAl, derived from measurements (three are those of functionals that match molecular beams, one of them RPBE), the mean absolute error was 0.41 eV (46% of the mean size) in rev-vdW-DF2, 0.50 (55%) in r²SCAN+rVV10, 0.35 (39%) in optB88-vdW and 0.16 (18%) in RPBE. On average rev-vdW-DF2 put the 7 from the gas 0.56 eV (77%) too low, the 5 splittings on the surface 0.29 eV (31%) too low and the 3 recombinations 0.28 eV (22%) too high. In rev-vdW-DF2, 29 differences between them of over 0.2 eV (0.87 on average) were 58% off, and 86% had the right sign. So rev-vdW-DF2 missed our pass mark (0.2 eV and 25%, with differences under 50% off and 85% right in sign). RPBE met it. Trends between faces are barely tested. No measured case had a halogen, a precursor or a large ligand, or was on Mo or a silicide.", "In all 26 whole reactions that were checked against tabulated enthalpies (of metal halides, carbonyls and RuO₄), all four methods put the way from the gaseous precursor to the film too far uphill, by a mean 1.6 to 1.9 eV a molecule (47% to 57% of the mean size). Their spread doesn't show this error, and how it's shared among the steps is unknown.", "That check is of clean faces. Among spectators only two values were checked, water's binding among O on Ru and CO's barrier to burning among O on Rh (with 0.44 of a layer, against the measured 0.5), and the mean absolute error was 0.18 eV (20% of the mean size) in rev-vdW-DF2, 0.33 (37%) in r²SCAN+rVV10, 0.18 (21%) in optB88-vdW and 0.27 (30%) in RPBE. These are too few for a pass.", "A lower arrangement may exist. A fragment that is no step's reactant has seldom had such a start.", "Of 161 random states and tops on covered faces, a search twice as long from another seed found one lower by over 0.1 eV for 29 (18%), by 1.12 eV at most, and only a higher one for 25. It found one for 1 of the 2 that had none.", "In 14 random cases with no spin in the narrower cells, VASP's r²SCAN+rVV10 gave the saddles' heights over their two ends within 0.008 eV of this program's on average (1.0% of their mean size), and 0.04 eV at worst."], "outcome": "The top is a saddle that was converged on DFT's forces, with a negative curvature along its mode. DFT relaxations from its two sides gave the structures before and after it. Those could stop at 0.05 eV/Å, so either may be a shelf and no true minimum. It's the highest point of a path of several stages, not all of which DFT followed.", "top_above_the_reactants_eV": {"covered": {"rev-vdW-DF2": 0.73, "r²SCAN+rVV10": 0.79, "optB88-vdW": 0.7, "RPBE": 0.57, "range": "0.22 eV, 32% of their mean size (0.09 eV without RPBE)"}, "clean": {"rev-vdW-DF2": 0.71, "r²SCAN+rVV10": 0.74, "optB88-vdW": 0.68, "RPBE": 0.64}}, "top_above_the_free_molecule_eV": {"covered": {"rev-vdW-DF2": -0.46, "r²SCAN+rVV10": -0.95, "optB88-vdW": -0.74, "RPBE": 2.1, "range": "3.05 eV, 287% of their mean size (0.49 eV without RPBE)", "signs": "differ, but only by RPBE's"}, "clean": {"rev-vdW-DF2": -3.97, "r²SCAN+rVV10": -4.54, "optB88-vdW": -4.01, "RPBE": 0.21}}, "rise_of_the_top_from_the_clean_face_eV": {"rev-vdW-DF2": 3.51, "r²SCAN+rVV10": 3.59, "optB88-vdW": 3.27, "RPBE": 1.9, "range": "1.69 eV, 55% of their mean size (0.32 eV without RPBE)", "signs": "agree"}, "rates": {"about": "By transition-state theory, at kT/h over the highest in free energy of the top and the two sides, with no tunnelling, diffusion or count of equivalent paths. Where two fragments meet, a constant is per site, and is to be multiplied by both coverages. The adsorbate's atoms vibrate harmonically on a rigid slab, with imaginary modes and those under 50 cm⁻¹ raised to that, which understates the entropy of what is loosely bound. They leave out the layer's own vibrations and the entropy of its arrangements. The products apart have no energy here, so no rise to them is counted.", "°C": [200, 300, 400], "forward": {"rev-vdW-DF2_zero_point_change_to_the_top_eV": -0.07, "rev-vdW-DF2_prefactor_over_the_top_at_300_°C_per_s": "2.1e+13", "log10_rate_constant_per_s": {"rev-vdW-DF2": [6.3, 7.6, 8.5], "r²SCAN+rVV10": [5.7, 7.1, 8.1], "optB88-vdW": [6.6, 7.9, 8.7], "RPBE": [8.0, 9.0, 9.7], "range": [2.3, 1.9, 1.6], "range_without_RPBE": [0.9, 0.8, 0.6]}}, "from_the_gas": {"about": "Of an ideal gas that is trapped at every collision, and then either leaves or takes this step, on 15 sites a nm².", "collisions_per_site_and_s_at_10_Pa": [4500.0, 4100.0, 3700.0], "log10_chance_per_collision": {"rev-vdW-DF2": [-4.3, -5.1, -5.5], "r²SCAN+rVV10": [0.0, -0.8, -1.8], "optB88-vdW": [-1.4, -2.6, -3.4], "RPBE": [-31.6, -27.6, -24.7], "range": [31.6, 26.8, 22.9], "range_without_RPBE": [4.3, 4.3, 3.7]}}}, "in_rev-vdW-DF2": {"apart": {"Mo((CH3)3CN)2(N(CH3)2)2*": "Mo to 2 Zn; N to 1 Zn (×2)"}, "along_the_path": {"before": {"eV_against_the_top_on_the_structures_mesh": -0.5, "parting_Mo1–N43_Å": 2.24, "bonded": "Mo to 1 Zn; N to 1 Zn (×2)"}, "top": {"eV_against_the_top_on_the_structures_mesh": 0.0, "parting_Mo1–N43_Å": 3.24, "bonded": "Mo to 3 Zn; N to 1 Zn (×2)"}, "after": {"eV_against_the_top_on_the_structures_mesh": -0.89, "parting_Mo1–N43_Å": 5.31, "bonded": "Mo to 3 Zn; N to 1 Zn (×2); N to 2 Zn"}}, "at_the_top": {"bonds_to_the_slab_Å": {"Mo1–Zn(l)": [2.69, 3.12, 3.21], "N34–Zn(l)": [2.3], "N43–Zn(l)": [1.99]}, "own_bonds_Å": {"C2–C6": 1.54, "C6–C7": 1.54, "C6–C11": 1.54, "Mo1–N15": 1.78, "C6–N15": 1.46, "C16–C20": 1.54, "C20–C21": 1.54, "C20–C25": 1.54, "Mo1–N29": 1.76, "C20–N29": 1.45, "Mo1–N34": 2.05, "C30–N34": 1.47, "N34–C35": 1.47, "C39–N43": 1.45, "N43–C44": 1.45}, "bader_charge_e": -0.48, "bader_charges_e": {"Mo1": 1.72, "C2": 0.03, "C6": 0.37, "C7": 0.02, "C11": 0.02, "N15": -1.04, "C16": 0.03, "C20": 0.39, "C21": 0.03, "C25": 0.03, "N29": -1.03, "C30": 0.31, "N34": -1.08, "C35": 0.3, "C39": 0.33, "N43": -1.04, "C44": 0.33}, "work_function_eV": {"the_layer_alone": 4.58, "with_it": 3.61}, "wavenumbers_cm-1": "52i 36 42 46 50 61 69 85 94 98 104 107 116 133 141 165 176 188 200 208 211 220 236 241 250 260 265 270 273 281 288 295 305 313 322 323 355 357 366 374 381 456 479 492 502 512 546 566 592 789 792 889 893 895 898 901 910 927 930 1005 1006 1007 1010 1012 1026 1050 1058 1064 1084 1105 1116 1122 1138 1162 1178 1182 1187 1190 1193 1198 1201 1328 1335 1336 1340 1363 1365 1371 1376 1386 1394 1397 1404 1406 1412 1415 1416 1420 1421 1424 1429 1432 1432 1435 1437 1439 1441 1445 1451 1456 1464 2725 2783 2876 2877 2879 2882 2916 2931 2931 2946 2948 2949 2949 2952 2956 2959 2985 2993 2998 3004 3010 3011 3016 3019 3022 3028 3036 3039 3043 3050", "structure_Å": "Mo1 0.00 0.00 4.74; C2 -0.19 2.40 7.37; H3 0.47 1.58 7.68; H4 -0.10 3.22 8.09; H5 -1.23 2.04 7.38; C6 0.19 2.88 5.96; C7 -0.77 4.00 5.54; H8 -0.73 4.82 6.27; H9 -1.81 3.65 5.46; H10 -0.48 4.41 4.56; C11 1.63 3.41 5.97; H12 2.32 2.64 6.34; H13 1.70 4.29 6.62; H14 1.94 3.70 4.95; N15 0.08 1.76 5.03; C16 -0.63 -1.49 8.23; H17 -0.91 -0.43 8.29; H18 -0.45 -1.87 9.25; H19 -1.46 -2.06 7.80; C20 0.65 -1.67 7.38; C21 1.82 -1.02 8.15; H22 1.63 0.04 8.35; H23 2.76 -1.10 7.60; H24 1.95 -1.54 9.12; C25 0.92 -3.17 7.16; H26 1.00 -3.68 8.13; H27 0.09 -3.62 6.59; H28 1.84 -3.32 6.59; N29 0.47 -1.03 6.09; C30 -2.96 0.69 5.10; H31 -2.70 1.67 4.68; H32 -3.99 0.44 4.80; H33 -2.92 0.75 6.21; N34 -2.02 -0.34 4.62; C35 -2.48 -1.65 5.11; H36 -1.77 -2.44 4.84; H37 -2.60 -1.62 6.20; H38 -3.46 -1.90 4.66; C39 3.45 -1.70 4.83; H40 4.48 -2.08 4.59; H41 2.73 -2.45 4.45; H42 3.38 -1.71 5.93; N43 3.18 -0.39 4.28; C44 3.88 0.63 5.05; H45 3.65 1.63 4.65; H46 4.99 0.51 5.02; H47 3.57 0.60 6.11; Zn(l) -1.94 -0.38 2.32; Zn(l) 0.01 2.07 2.29; Zn(l) 0.80 -0.55 2.23; Zn(l) 3.49 -0.32 2.32"}}, "notes": ["Mo((CH3)3CN)2(N(CH3)2)2* is bound differently on the clean face (Mo to 4 Mo; N to 1 Mo (×4)), so the two faces' values are of unlike states.", "Mo((CH3)3CN)2(N(CH3)2)2* is taken as it lands from the gas, with no full bond from its Mo to the slab. A form with one may be much lower, and may be the one in which it lands on another face.", "In RPBE the reactant lies above the free molecule at this structure, so barriers and rates from that state mean little there."], "run_times": ["a search for a fragment's layers with the learned potential PET-MAD (137 atoms): 2,254 s on 16 vCPUs (AMD EPYC).", "anneals by molecular dynamics, and relaxations with a learned potential, and not DFT (125 atoms): 164 s on one shared H100.", "relaxations with a learned potential, and not DFT (125 atoms): 1 s on one shared H100.", "rev-vdW-DF2 relaxation of a slab in our DFT code (125 atoms): 340 s on 16 vCPUs (Intel Xeon).", "rev-vdW-DF2 single point on a slab in our DFT code, with a search for lower electronic states, 2 runs (125 atoms): 141 to 815 s each on 16 vCPUs (AMD EPYC, Intel Xeon).", "a search for a fragment's poses with the learned potential PET-MAD (172 atoms): 1,450 s on 16 vCPUs (Intel Xeon).", "a search for a step's saddles with the learned potential PET-MAD (172 atoms): 4,081 s on 16 vCPUs (Intel Xeon).", "rev-vdW-DF2 search for a saddle and its ends in our DFT code, with the learned potential PET-MAD choosing the steps (172 atoms): 5,895 s on 16 vCPUs (AMD EPYC).", "a run of our DFT code that needed more memory, 2 runs (125 to 172 atoms): 296 to 448 s each on 16 vCPUs (Intel Xeon).", "rev-vdW-DF2 single point on a slab in our DFT code, with a search for lower electronic states, 2 runs (125 to 172 atoms): 510 to 629 s each on 32 vCPUs (AMD EPYC, Intel Xeon).", "r²SCAN+rVV10 single point on a slab in our DFT code, with a search for lower electronic states, 2 runs (125 to 172 atoms): 881 to 1,490 s each on 16 vCPUs (AMD EPYC).", "optB88-vdW single point on a slab in our DFT code, with a search for lower electronic states, 2 runs (125 to 172 atoms): 307 to 317 s each on 16 vCPUs (Intel Xeon).", "RPBE single point on a slab in our DFT code, with a search for lower electronic states, 2 runs (125 to 172 atoms): 145 to 628 s each on 16 vCPUs (AMD EPYC, Intel Xeon).", "rev-vdW-DF2 force constants of an adsorbate by finite differences in our DFT code, 8 runs (172 atoms): 1,888 to 4,615 s each on 16 vCPUs (AMD EPYC, Intel Xeon)."]}